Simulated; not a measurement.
{"formula": "Co3TeO8", "space_group": "R-3m", "property": "magnetic ordering temperature, exchange couplings and magnons", "method": {"name": "r²SCAN linear response, with a classical Monte Carlo", "program": "The DFT code and UppASD 6.0.2", "known_error": "Our tests had too few crystals with such spins to give its error, but a weak ferromagnet's temperature can be over ten times too high."}, "notes": ["These values belong to the calculated collinear order, which may well not be the real one, and another order would have others.", "The spins are turned slightly, with all the electrons free to relax, and the energy is mapped on E = −Σ J e·e over pairs of unit vectors, so a positive J favours parallel spins.", "The response is on a k-mesh of 729 points, with 132 empty bands and a smearing of 0.1 eV.", "The response leaves out the U with which the crystal was relaxed.", "The Curie–Weiss temperature is much rougher than an ordering temperature, and can have the wrong sign where couplings compete.", "An element's sites are numbered as they come in the structure.", "The values leave out spin–orbit coupling.", "The remaining notes are on the crystal's structure and ground state.", "r²SCAN+U can choose the wrong magnetic order, or give one to a crystal that really has none."], "caution": "Some of these results are doubtful; see the notes after them.", "values": {"curie_temperature_K": null}, "structure": {"cell": {"a": 5.657, "c": 14.363}, "sites": [["Co", "9d", 0.5, 0, 0.5], ["Te", "3a", 0, 0, 0], ["O", "6c", 0, 0, 0.227], ["O", "18h", 0.1522, 0.8478, 0.0883]], "relaxed_in": "r²SCAN+U (U = 2.3 eV on Co)", "starting_structure": "a calculated one from the Alexandria database"}, "ground_state": {"method": "r²SCAN+U", "program": "dft", "energy_above_hull_meV_per_atom": 140, "magnetic_order": "ferromagnetic"}, "notes_on_the_results": {"notes": ["None of the figures below is given as a value, since its spins lie on molecules or small clusters, whose atoms turn together, and the model takes each atom for a spin of its own.", "An oxide or a halide without a gap is often a false metal, whose couplings can be far from the real crystal's.", "In this calculation it is a metal. Its spins are Co 0.21 and O1 0.19 μB, with what they induce around them.", "The chief couplings in meV, each with the first atom's number of such neighbours: Co–O1 +6.71 (2 at 1.85 Å), +1.03 (4 at 4.41 Å); Co–Co +2.49 (4 at 2.83 Å), +0.48 (4 at 5.66 Å), +0.07 (2 at 5.66 Å); O1–O1 +1.11 (3 at 3.70 Å), +0.05 (3 at 4.47 Å), +0.38 (6 at 5.66 Å).", "All of one atom's couplings add up to: Co +30.2, O1 +33.7 meV. The model fades them out between 7 and 14 Å, and each sum is of the faded ones, though the chief couplings are given whole.", "This order isn't quite stable in the model, but cooling it in UppASD finds nothing that is lower by a thousandth of its energy.", "In a classical Monte Carlo (UppASD) it orders at 69 K, against 123 K in mean field. In one direction its order has next to no stiffness, since its layers or chains are hardly coupled or since couplings cancel, and a lone layer or chain of such spins never quite orders. So the Monte Carlo's figure is only an estimate: the temperature at which the order spreads across the finite sample that was simulated, or across one of its layers. Whether and where the real crystal orders would depend on its anisotropy and on quantum fluctuations, which are left out. The Curie–Weiss temperature is +121 K.", "Since this order isn't stable in the model, it has no magnons.", "The remaining notes are on the crystal's structure and ground state.", "Another structure of this formula, one from the Materials Project in space group P6_3mc, lies 52 meV per atom below the crystal.", "The crystal comes out as a metal with its U, which suits insulators: a U favours moments, and an order of charges or orbitals that would open a gap can be missed."]}, "run_times": {"this_property": ["r²SCAN single point (12 atoms, 5×5×5 k-mesh, spin-polarised, light settings): 16 s on 4 vCPUs (Intel Xeon).", "r²SCAN single point with exchange couplings (12 atoms, 9×9×9 k-mesh, spin-polarised): 80 min on 16 vCPUs (Intel Xeon).", "UppASD, classical Heisenberg Monte Carlo temperature scan with the model's ground state (5 spins and 1,085 couplings per cell, supercells of some thousands of spins): 41 s on 16 vCPUs (AMD EPYC).", "Together these used 22 vCPU-hours."]}}